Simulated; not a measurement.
{"formula": "La5In", "space_group": "Cmmm", "property": "plasma frequency and Fermi velocity", "method": {"name": "r²SCAN", "program": "The DFT code and BoltzTraP2 26.3.1", "known_error": "In our tests on 28 metals, its plasma frequencies missed the measured ones by 13% in the median and were mostly too high, most of all in the magnets Fe and FeSn, at 1.7 and 2.6 times the measured."}, "notes": ["BoltzTraP2 interpolated the bands from 1156 irreducible k-points. The sums over the Fermi surface are at 300 K, without spin–orbit coupling. The plasma frequency is Drude's, unscreened. All electrons are taken to have one mean free path λ, which isn't calculated. Correlations that make electrons heavier are left out."], "structure": {"cell": {"a": 5.029, "b": 16.082, "c": 5.066}, "sites": [["La", "2a", 0, 0, 0], ["La", "4i", 0, 0.3445, 0], ["La", "4j", 0, 0.167, 0.5], ["In", "2c", 0.5, 0, 0.5]], "relaxed_in": "r²SCAN", "starting_structure": "a calculated one from the Alexandria database"}, "values": {"plasma_frequency_eV": 3.3, "rms_fermi_velocity_1e5_m_per_s": 3.58, "resistivity_times_mean_free_path_1e-16_ohm_m2": 17.2, "lowest_plasma_frequency_eV": 3.15, "highest_plasma_frequency_eV": 3.47, "resistivity_times_mean_free_path_along_best_axis_1e-16_ohm_m2": 15.3, "resistivity_times_mean_free_path_along_worst_axis_1e-16_ohm_m2": 18.8}, "ground_state": {"method": "r²SCAN", "program": "dft", "energy_above_hull_meV_per_atom": 39, "magnetic_order": "none"}, "notes_on_the_results": {"notes": ["The plasma frequency is 3.47 eV along a, 3.27 along b and 3.15 along c, with a root mean square of 3.30. On their own k-mesh, these sums have 1.11 states per eV and atom at the Fermi level.", "The resistivity times λ is 15.3 × 10⁻¹⁶ Ω m² along a, 17.8 along b and 18.8 along c, with a harmonic mean of 17.2."]}, "run_times": {"this_property": ["r²SCAN single point with band energies (6 atoms, 216 k-points, bands at 80 k-points): 17 s on 4 vCPUs (AMD EPYC).", "r²SCAN single point with band energies, 6 runs (6 atoms, 216 k-points): from 7 s (bands at 170 k-points) to 23 s (bands at 1,156 k-points) on 16 vCPUs (AMD EPYC), summing to 75 s.", "BoltzTraP2, band interpolation and Boltzmann transport, 4 runs (6 atoms, 7 bands): from 3 s (170 irreducible k-points) to 6 s (1,156 irreducible k-points) on 4 vCPUs (AMD EPYC), summing to 17 s.", "Together these used 22 vCPU-minutes."]}}